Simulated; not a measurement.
{"formula": "Ir2CuB", "space_group": "Cmcm", "property": "plasma frequency and Fermi velocity", "method": {"name": "r²SCAN", "program": "The DFT code and BoltzTraP2 26.3.1", "known_error": "In our tests on 28 metals, its plasma frequencies missed the measured ones by 13% in the median and were mostly too high, most of all in the magnets Fe and FeSn, at 1.7 and 2.6 times the measured."}, "notes": ["BoltzTraP2 interpolated the bands from 382 irreducible k-points. The sums over the Fermi surface are at 300 K, without spin–orbit coupling. The plasma frequency is Drude's, unscreened. All electrons are taken to have one mean free path λ, which isn't calculated. Correlations that make electrons heavier are left out."], "values": {"plasma_frequency_eV": 5.0, "rms_fermi_velocity_1e5_m_per_s": 4.24, "resistivity_times_mean_free_path_1e-16_ohm_m2": 9.91, "lowest_plasma_frequency_eV": 3.73, "highest_plasma_frequency_eV": 6.19, "resistivity_times_mean_free_path_along_best_axis_1e-16_ohm_m2": 6.98, "resistivity_times_mean_free_path_along_worst_axis_1e-16_ohm_m2": 13.6}, "structure": {"cell": {"a": 2.857, "b": 11.623, "c": 5.69}, "sites": [["Ir", "8f", 0, 0.1473, 0.0052], ["Cu", "4c", 0, 0.5007, 0.25], ["B", "4c", 0, 0.2898, 0.25]], "relaxed_in": "r²SCAN", "starting_structure": "a calculated one from the Alexandria database"}, "ground_state": {"method": "r²SCAN", "program": "dft", "energy_above_hull_meV_per_atom": 24, "magnetic_order": "none"}, "notes_on_the_results": {"notes": ["The plasma frequency is 6.19 eV along a, 4.77 along c and 3.73 along b, with a root mean square of 5.00. On their own k-mesh, these sums have 0.63 states per eV and atom at the Fermi level.", "The resistivity times λ is 6.98 × 10⁻¹⁶ Ω m² along a, 11.6 along c and 13.6 along b, with a harmonic mean of 9.91."]}, "run_times": {"this_property": ["r²SCAN single point with band energies (8 atoms, 540 k-points, bands at 159 k-points): 21 s on 4 vCPUs (AMD EPYC).", "r²SCAN single point with band energies, 2 runs (8 atoms, 540 k-points): 10 s (bands at 382 k-points) and 11 s (bands at 320 k-points) on 16 vCPUs (AMD EPYC).", "BoltzTraP2, band interpolation and Boltzmann transport, 2 runs (8 atoms, 7 bands): 11 s (159 irreducible k-points) and 14 s (382 irreducible k-points) on 4 vCPUs (AMD EPYC).", "Together these used 8.7 vCPU-minutes."]}}